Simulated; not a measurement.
{"formula": "Pb3EuI8", "space_group": "R-3m", "property": "magnetic ordering temperature, exchange couplings and magnons", "method": {"name": "r²SCAN+U (U = 5.4 eV on Eu) linear response, with a classical Monte Carlo", "program": "The DFT code and UppASD 6.0.2", "known_error": "It gave 0.5 to 2.9 times the measured one, and came within a quarter for none."}, "notes": ["These values belong to the calculated collinear order, which may well not be the real one, and another order would have others.", "The spins are turned slightly, with all the electrons free to relax, and the energy is mapped on E = −Σ J e·e over pairs of unit vectors, so a positive J favours parallel spins.", "The Curie–Weiss temperature is much rougher than an ordering temperature, and can have the wrong sign where couplings compete.", "A coupling's neighbours are the number of such pairs that an atom of its first site has, on average.", "With the same couplings, quantum spins S would have mean-field and Curie–Weiss temperatures (S + 1)/S times as large as these classical ones.", "The model leaves out the spins' dipolar energy, which matters where they order at a few kelvin.", "With a U the couplings and magnons may still be too strong. Classical spins order too low, which can hide that in the temperature.", "The values leave out spin–orbit coupling.", "The remaining notes are on the crystal's structure and ground state.", "r²SCAN can make the volume of a compound of divalent Eu 5% too small.", "r²SCAN puts europium's filled 4f states too high, so the real gap may be much wider than r²SCAN's.", "With spin–orbit coupling a gap in r²SCAN+rVV10 is usually too narrow, so it needn't be nearer the real one than the gap without.", "r²SCAN+rVV10 can choose the wrong magnetic order, or give one to a crystal that really has none."], "caution": "Some of these results are doubtful; see the notes after them.", "structure": {"cell": {"a": 4.583, "c": 84.479}, "sites": [["Pb", "3a", 0, 0, 0], ["Pb", "6c", 0, 0, 0.0831], ["Eu", "3b", 0, 0, 0.5], ["I", "6c", 0, 0, 0.1885], ["I", "6c", 0, 0, 0.2724], ["I", "6c", 0, 0, 0.3555], ["I", "6c", 0, 0, 0.4385]], "relaxed_in": "r²SCAN+rVV10", "starting_structure": "a calculated one, made by putting other elements into a structure from the Materials Project or the Crystallography Open Database and relaxing it with the learned potential PET-OMat"}, "values": {"curie_temperature_K": 3.1, "mean_field_temperature_K": 6.7, "curie_weiss_temperature_K": 6.7, "model_keeps_the_order": true, "magnon_bandwidth_meV": 0.74, "mean_spins_with_what_they_induce_μB": {"Eu": 7.0}, "chief_couplings": [{"pair": "Eu–Eu", "distance_Å": 4.58, "neighbours": 6, "J_meV": 0.29}]}, "ground_state": {"method": "r²SCAN+rVV10", "program": "dft", "energy_above_hull_meV_per_atom": 3, "magnetic_order": "ferromagnetic", "kind_of_order_is_decided_in_this_method": false}, "notes_on_the_results": {"notes": ["Europium's couplings are weak, so they can be sensitive to the PAW data, to the U, and to the orbitals on which that acts, which here are orthogonalised pseudo-atomic ones.", "In this calculation it is an insulator.", "All of one atom's couplings add up to: Eu +1.73 meV. The model fades them out between 7 and 14 Å, and each sum is of the faded ones, though the chief couplings are given whole.", "In the model this order is stable against every small turn, so no spiral, canting or other order lies lower.", "In one direction its order has next to no stiffness, since its layers or chains are hardly coupled or since couplings cancel, and a lone layer or chain of such spins never quite orders. So the Monte Carlo's figure is only an estimate: the temperature at which the order spreads across the finite sample that was simulated, or across one of its layers. Whether and where the real crystal orders would depend on its anisotropy and on quantum fluctuations, which are left out.", "The magnons are from linear spin-wave theory without anisotropy, and some spins twist almost freely, at least in one direction, so no stiffness is given for the long waves.", "The response is on a k-mesh of 49 points, with a smearing of 0.05 eV.", "The remaining notes are on the crystal's structure and ground state.", "The magnetic order is undecided, since the lowest states are too close to rank with confidence."]}, "run_times": {"this_property": ["r²SCAN+U single point (12 atoms, 49 k-points, spin-polarised, light settings): 12 s on 4 vCPUs (AMD EPYC).", "r²SCAN+U single point with exchange couplings (12 atoms, 49 k-points, spin-polarised): 6.4 min on 4 vCPUs (Intel Xeon).", "UppASD, classical Heisenberg Monte Carlo temperature scan with the model's ground state and spin waves (1 spin and 18 couplings per cell, supercells of some thousands of spins): 88 s on 2 vCPUs (AMD EPYC).", "Together these used 29 vCPU-minutes."]}}